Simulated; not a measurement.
{"formula": "BaSrAgGe3", "space_group": "Fmmm", "property": "plasma frequency and Fermi velocity", "method": {"name": "r²SCAN", "program": "The DFT code and BoltzTraP2 26.3.1", "known_error": "In our tests on 28 metals, its plasma frequencies missed the measured ones by 13% in the median and were mostly too high, most of all in the magnets Fe and FeSn, at 1.7 and 2.6 times the measured."}, "notes": ["BoltzTraP2 interpolated the bands from 129 irreducible k-points. The sums over the Fermi surface are at 300 K, without spin–orbit coupling. The plasma frequency is Drude's, unscreened. All electrons are taken to have one mean free path λ, which isn't calculated. Correlations that make electrons heavier are left out."], "structure": {"cell": {"a": 8.822, "b": 9.641, "c": 15.12}, "sites": [["Ba", "8h", 0, 0.2472, 0], ["Sr", "8f", 0.25, 0.25, 0.25], ["Ag", "8i", 0, 0, 0.332], ["Ge", "8i", 0, 0, 0.1644], ["Ge", "16n", 0.2462, 0, 0.0831]], "relaxed_in": "r²SCAN", "starting_structure": "a calculated one from the Open Quantum Materials Database"}, "values": {"plasma_frequency_eV": 1.45, "rms_fermi_velocity_1e5_m_per_s": 4.05, "resistivity_times_mean_free_path_1e-16_ohm_m2": 98.2, "lowest_plasma_frequency_eV": 1.15, "highest_plasma_frequency_eV": 1.64, "resistivity_times_mean_free_path_along_best_axis_1e-16_ohm_m2": 79.7, "resistivity_times_mean_free_path_along_worst_axis_1e-16_ohm_m2": 176}, "ground_state": {"method": "r²SCAN", "program": "dft", "energy_above_hull_meV_per_atom": 5, "magnetic_order": "none"}, "notes_on_the_results": {"notes": ["The plasma frequency is 1.64 eV along a, 1.52 along c and 1.15 along b, with a root mean square of 1.45. On their own k-mesh, these sums have 0.13 states per eV and atom at the Fermi level.", "The resistivity times λ is 79.7 × 10⁻¹⁶ Ω m² along a, 81.1 along c and 176 along b, with a harmonic mean of 98.2."]}, "run_times": {"this_property": ["r²SCAN single point with band energies, 3 runs (12 atoms, 147 k-points): from 13 s (bands at 50 k-points) to 57 s (bands at 320 k-points) on 16 vCPUs (AMD EPYC), summing to 95 s.", "BoltzTraP2, band interpolation and Boltzmann transport, 2 runs (12 atoms, 6 bands): 2 s (50 irreducible k-points) and 2 s (129 irreducible k-points) on 4 vCPUs (AMD EPYC).", "Together these used 26 vCPU-minutes."]}}